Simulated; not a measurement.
{"formula": "BaLaNiNbO6", "space_group": "P1", "property": "magnetic ordering temperature, exchange couplings and magnons", "method": {"name": "r²SCAN+U (U = 2.4 eV on Ni) fit to collinear orders' energies, with a classical Monte Carlo", "program": "The DFT code and UppASD 6.0.2", "known_error": "On oxides and fluorides with a U it was mostly too low, and came within a quarter of the measured ordering temperature for 7 of 9 in our first test but only 1 of 11 in a second, where it gave 0.1 to 2 times the measured one, and it was far too high for a ferromagnetic iodide."}, "notes": ["The couplings are from the energies of collinear orders, with the relaxed crystal held. 28 runs were made, in cells of up to 40 atoms. The k-meshes have 16 to 36 points.", "The magnons are from linear spin-wave theory without anisotropy.", "The Curie–Weiss temperature is much rougher than an ordering temperature, and can have the wrong sign where couplings compete.", "A coupling's neighbours are the number of such pairs that an atom of its first site has, on average.", "With the same couplings, quantum spins S would have mean-field and Curie–Weiss temperatures (S + 1)/S times as large as these classical ones.", "With a U the couplings and magnons may still be too strong. Classical spins order too low, which can hide that in the temperature.", "The remaining notes are on the crystal's structure and ground state.", "In our tests on oxides of divalent Mn or Ni, the gap in r²SCAN with a U was mostly too narrow, by up to 1.8 eV.", "r²SCAN+U can choose the wrong magnetic order, or give one to a crystal that really has none."], "structure": {"cell": {"a": 5.667, "b": 5.668, "c": 5.694, "alpha": 119.7, "beta": 119.65, "gamma": 90.23}, "sites": [["Ba", "1a", 0, 0, 0], ["La", "1a", 0.4906, 0.5101, 0.9978], ["Ni", "1a", 0.7501, 0.2487, 0.4991], ["Nb", "1a", 0.2512, 0.7495, 0.4993], ["O", "1a", 0.0402, 0.5143, 0.0107], ["O", "1a", 0.066, 0.0486, 0.5304], ["O", "1a", 0.4665, 0.4753, 0.5333], ["O", "1a", 0.4795, 0.9612, 0.9874], ["O", "1a", 0.5354, 0.9542, 0.503], ["O", "1a", 0.9249, 0.5177, 0.4293]], "relaxed_in": "r²SCAN+U (U = 2.4 eV on Ni)", "starting_structure": "a calculated one from the Alexandria database"}, "values": {"neel_temperature_K": 21, "mean_field_temperature_K": 27, "curie_weiss_temperature_K": -29, "model_keeps_the_order": true, "magnon_bandwidth_meV": 7.5, "fastest_magnon_speed_km_per_s": 5.5, "slowest_magnon_speed_km_per_s": 4.1, "mean_spins_with_what_they_induce_μB": {"Ni": 2.0}, "chief_couplings": [{"pair": "Ni–Ni", "distance_Å": 5.67, "neighbours": 2, "spins": "parallel", "J_meV": -0.24}, {"pair": "Ni–Ni", "distance_Å": 5.67, "neighbours": 2, "spins": "opposed", "J_meV": -0.22}, {"pair": "Ni–Ni", "distance_Å": 5.7, "neighbours": 2, "spins": "opposed", "J_meV": -0.21}, {"pair": "Ni–Ni", "distance_Å": 5.7, "neighbours": 2, "spins": "opposed", "J_meV": -0.09}, {"pair": "Ni–Ni", "distance_Å": 5.7, "neighbours": 2, "spins": "parallel", "J_meV": 0.07}, {"pair": "Ni–Ni", "distance_Å": 8.0, "neighbours": 2, "spins": "opposed", "J_meV": -0.87}, {"pair": "Ni–Ni", "distance_Å": 8.03, "neighbours": 2, "spins": "opposed", "J_meV": -0.91}, {"pair": "Ni–Ni", "distance_Å": 8.12, "neighbours": 2, "spins": "opposed", "J_meV": -1.31}]}, "ground_state": {"method": "r²SCAN+U", "program": "dft", "energy_above_hull_meV_per_atom": 30, "magnetic_order": "antiferromagnetic"}, "notes_on_the_results": {"notes": ["They are fitted to E = −Σ J e·e over pairs of unit vectors, so a positive J favours parallel spins. There are 9 couplings, out to 8.1 Å, which take in those of longer bonds. Of the couplings, 1 is too small to tell from none, and taken as none. The fit misses the energies by 0.02 meV per spin, where those energies span 7.2 meV per spin.", "All of one atom's couplings add up to: Ni +6.89 meV. In such a sum each counts as positive where it favours this order. In the model, parallel spins lie 7.2 meV per spin above this order, with the structure held.", "In the model this order is stable against every small turn, so no spiral, canting or other order lies lower."]}, "run_times": {"this_property": ["r²SCAN+U single point, 28 runs (spin-polarised): from 7 s (20 atoms, 32 k-points) to 37 s (40 atoms, 3×3×3 k-mesh) on 16 vCPUs (AMD EPYC), summing to 8.8 min.", "UppASD, classical Heisenberg Monte Carlo temperature scan with the model's ground state and spin waves (2 spins and 16 couplings per cell, supercells of some thousands of spins): 17 s on 16 vCPUs (AMD EPYC).", "Together these used 2.4 vCPU-hours."]}}